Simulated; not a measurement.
{"formula": "Rb4Y3PuO8", "space_group": "R-3m", "property": "refractive index and optical absorption", "method": {"name": "r²SCAN by independent particles, moved to HSE06's gap, without excitons, local fields, phonons or spin–orbit coupling", "program": "dft", "known_error": "We have no test on magnets, and in our tests on 54 other crystals with direct gaps over 1.2 eV, it missed the refractive index measured below the gap by 3% on average."}, "notes": ["Spin–orbit coupling, which is left out, splits a partly filled f shell, and may change the gap and this spectrum markedly.", "The onsets share the error of HSE06's gap. We have no test on such magnets, and in our tests on four magnetic dioxides of actinides HSE06 missed the measured gap by 0.3 eV on average.", "The remaining notes are on the crystal's structure and ground state.", "A partly filled 5f shell has several states in r²SCAN, and a calculation can end in one that is up to 0.1 eV per atom above the lowest, with another gap and another ranking of the magnetic orders.", "r²SCAN puts the filled 5f levels of plutonium too high and the empty ones too low, so the real gap may be much wider than r²SCAN's, as it was by 1.5 to 2 eV in our tests of three dioxides.", "With spin–orbit coupling a gap in r²SCAN is usually too narrow, so it needn't be nearer the real one than the gap without.", "r²SCAN can choose the wrong magnetic order, or give one to a crystal that really has none."], "caution": "Some of these results are doubtful; see the notes after them.", "values": {"refractive_index_at_long_wavelengths": 1.88, "electronic_permittivity": 3.53, "refractive_index_at_589_nm": 1.97, "refractive_index_at_589_nm_by_polarisation": {"across c": 1.99, "along c": 1.91}, "birefringence_at_long_wavelengths": 0.086, "birefringence_at_589_nm": 0.108, "abbe_number": null, "onset_of_direct_absorption_at_1_per_μm_eV": 2.31, "onset_above_band_gap_eV": 0.25, "onset_of_direct_absorption_at_10_per_μm_eV": 5.99, "direct_absorption_at_589_nm_per_μm": 0.085, "efficiency_of_an_ideal_solar_cell_0.5_μm_thick_by_direct_absorption_percent": 14.8}, "structure": {"cell": {"a": 7.036, "c": 19.523}, "sites": [["Rb", "3a", 0, 0, 0], ["Rb", "9e", 0.5, 0, 0], ["Y", "9d", 0.5, 0, 0.5], ["Pu", "3b", 0, 0, 0.5], ["O", "6c", 0, 0, 0.2255], ["O", "18h", 0.1629, 0.8371, 0.1077]], "relaxed_in": "r²SCAN", "starting_structure": "a calculated one from the Alexandria database"}, "ground_state": {"method": "r²SCAN", "program": "dft", "energy_above_hull_meV_per_atom": 11, "magnetic_order": "ferromagnetic", "kind_of_order_is_decided_in_this_method": false}, "notes_on_the_results": {"notes": ["Every transition is moved up by 1.38 eV, which makes the least direct gap 2.06 eV, as in HSE06. That is also its band gap. The calculated cell is nearly 4 copies of a smaller one, whose bands it folds together, so the least direct gap here may be an indirect gap of that smaller cell.", "The transition across r²SCAN's least direct gap, at Γ in this cell's folded zone, is weak: its Kane energy 2|p|²/m is 0.01 eV, as a mean over polarisations (0.00 across c and 0.03 along c). No transition at that point up to 3.0 eV higher has a mean Kane energy of 1 eV.", "Some polarisation reaches 1 per μm at 2.18 eV, and at 2.53 eV all of them do, a spread of 0.35 eV. By axis, it is first reached at 2.37 eV across c and 2.20 eV along c.", "Up to 9 eV, the mean ε₂, smoothed by 0.1 eV, has peaks of 0.56 at 2.8 eV and 2.7 at 8.5 eV.", "Light of 589 nm lies above the direct gap, so the index there is the real part of a complex one, which we haven't tested and which can change fast with the wavelength. The mean index rises by 0.0662 from 656 to 486 nm, for an Abbe number of 14.6, which doesn't count, since the crystal absorbs at or near those wavelengths.", "Sunlight (AM1.5G) offers 13.3 mA/cm² above the band gap of 2.06 eV, of which a film 500 nm thick on a mirror, with no reflection at its front, absorbs 9.2. With only the radiative loss of a perfect absorber with that gap, a film's efficiency would be 14.8%. That is as uncertain as the absorption near the edge.", "The shift exceeds the gap that it corrects, so the strength of the absorption near the edge is uncertain. Where that absorption is strong, the index is uncertain too, even at long wavelengths. In a magnet one shift for all transitions is crude, and those within an ion's own shell, which colour many such crystals, are missing. Its magnetic order, with its orbitals, has less symmetry than the given structure, and so adds to any difference between polarisations. Domains, or warmth, would average that part out. With Pu, spin–orbit coupling could lower the edge by anything from almost nothing to about 1.2 eV, and no value from this spectrum is corrected for that. If p, d or f levels of Pu form a band edge, spin–orbit coupling mixes them, which can brighten a weak or forbidden transition, though not one that parity forbids, and can shrink the spread between polarisations. r²SCAN misplaces the f levels of Pu, so the transitions from or to them are unreliable.", "The order of its spins splits polarisations that the given structure makes alike, so the spread of the onsets is unsure, and the birefringence may owe something to that order.", "The remaining notes are on the crystal's structure and ground state.", "The ground state's moments on plutonium are the spins alone, without the orbital moments that spin–orbit coupling brings. The real moments on plutonium, and their order, may be quite different, or they may vanish.", "The magnetic order is undecided, since the lowest states are too close to rank with confidence. The spins lie 7.0 Å or more apart and hardly couple, so they would be paramagnetic at all but the lowest temperatures.", "A distortion to a lower symmetry strains the crystal by up to 0.2%, which is averaged out in the structure that is given."]}, "run_times": {"this_property": ["HSE06 single point with band energies, 2 runs (16 atoms, 3×3×3 k-mesh, bands at 6 k-points, spin-polarised): 2.6 to 6.9 min each on 16 vCPUs.", "PBEsol+U single point, 2 runs (16 atoms, 2×2×2 k-mesh, spin-polarised): 20 to 27 s each on 4 vCPUs (Intel Xeon).", "PBEsol+U search for the lowest filling of the orbitals (16 atoms, 2×2×2 k-mesh, spin-polarised, light settings): 54 s on 4 vCPUs (Intel Xeon).", "r²SCAN single point with independent-particle optics, 2 runs (16 atoms, 135 k-points, spin-polarised): 1.8 min (1 k-point for the optics, 49 empty bands) and 19 min (83 empty bands, k·p interpolation between the k-points) on 16 vCPUs (Intel Xeon).", "Together these used 8.1 vCPU-hours."]}}